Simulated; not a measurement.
{"formula": "LuMnO3", "space_group": "P6_3cm", "property": "relaxed structure and formation energy", "method": {"name": "r²SCAN+U (U = 1.7 eV on Mn)", "program": "dft", "known_error": "On oxides and halides with a U in our tests, it missed measured formation enthalpies by 0.03 eV per atom and volumes by 1% on average. Its competing phases and elements may have used any of our builds. Put on one zero, their energies agreed within 0.13 meV per atom in nine of ten, but about one magnetic run in fifty ended in another state."}, "notes": ["A learned potential took the relaxation's first steps, and DFT finished it. No distortion of lower symmetry was looked for, except any that an order of spins or orbitals brings, so the crystal may be unstable against one.", "The hull is built from a list of measured and predicted phases of these elements, in the same method. Most of those were relaxed by a learned potential and then loosely by DFT, which in a few left the potential's cell as it was.", "The energies of the metals with a U, and of O₂, F₂ and Cl₂, each have a shift that is fitted to measured formation enthalpies.", "A label such as Lu1 counts that element's sites, in the structure's order.", "The formation energy is relative to hcp Lu (ferromagnetic in r²SCAN, unlike the real metal; the moments lower that metal by about 25 meV per Lu atom), Mn's fitted energy and O₂'s fitted energy.", "In our tests on oxides, the gap in r²SCAN with a U missed measured ones by 0.5 eV on average, and was about as often too wide as too narrow.", "r²SCAN+U can choose the wrong magnetic order, or give one to a crystal that really has none."], "caution": "Some of these results are doubtful; see the notes after them.", "structure": {"cell": {"a": 6.03, "c": 11.391}, "sites": [["Lu", "2a", 0, 0, 0], ["Lu", "4b", "1/3", "2/3", 0.0462], ["Mn", "6c", 0.3335, 0, 0.2762], ["O", "2a", 0, 0, 0.3022], ["O", "4b", "1/3", "2/3", 0.2541], ["O", "6c", 0.304, 0, 0.1117], ["O", "6c", 0.3624, 0, 0.4403]], "relaxed_in": "r²SCAN+U (U = 1.7 eV on Mn)", "before_relaxation": {"source": "a measured one from the Crystallography Open Database", "space_group": "P6_3cm", "cell": {"a": 6.038, "c": 11.361}, "sites": [["Lu", "2a", 0, 0, 0], ["Lu", "4b", "1/3", "2/3", 0.0436], ["Mn", "6c", 0.3355, 0, 0.2747], ["O", "2a", 0, 0, 0.3024], ["O", "4b", "1/3", "2/3", 0.2549], ["O", "6c", 0.307, 0, 0.1097], ["O", "6c", 0.3614, 0, 0.4377]]}}, "values": {"formation_energy_eV_per_atom": -3.038, "energy_above_hull_meV_per_atom": 0, "band_gap_eV": 1.31, "gap_is_direct": true, "least_direct_gap_eV": 1.31, "density_g_per_cm3": 7.72, "volume_Å3_per_atom": 11.96, "magnetic_order": "ferrimagnetic", "kind_of_order_is_decided_in_this_method": false, "net_moment_μB_per_formula_unit": 1.33, "dimensions_of_bonding": 3, "is_polar": true, "nearest_neighbours_Å": {"Mn–O": 1.88, "Lu–O": 2.23}, "neighbours": {"Lu1 and Lu2": "7 O at 2.23 to 2.37 Å", "Mn": "5 O (2 at 1.88 and 3 at 2.03 Å) [MnO₅ trigonal bipyramid]", "O1 and O2": "3 Mn at 2.03 Å and 1 Lu at 2.25 to 2.37 Å", "O3 and O4": "1 Mn at 1.88 Å and 3 Lu at 2.23 to 2.29 Å"}, "shortest_distances_of_other_pairs_Å": {"Lu–Mn": 3.25, "Mn–Mn": 3.48, "Lu–Lu": 3.48}, "lowest_mixture_of_other_formulas": [{"formula": "Lu2O3", "space_group": "Ia-3", "share_of_atoms": 0.4, "formation_energy_eV_per_atom": -3.949, "structure_is_from": "the Materials Project"}, {"formula": "LuMn2O5", "space_group": "Pbam", "share_of_atoms": 0.32, "formation_energy_eV_per_atom": -2.645, "structure_is_from": "the Materials Project"}, {"formula": "Mn3O4", "space_group": "I4_1/amd", "share_of_atoms": 0.28, "formation_energy_eV_per_atom": -2.061}], "energy_above_that_mixture_meV_per_atom": -35}, "measured": ["Measured at 293 K: a = 6.038 Å and c = 11.361 Å (Acta Crystallographica E, 2001; COD 2200582). The relaxed volume is the same. In the measured cell, the relaxed fractional coordinates put every atom within 0.03 Å of its measured place.", "The measured magnetic order is antiferromagnetic, in a 120° pattern within the triangular layers, at 2 K, by neutron diffraction, on a single crystal (Lewtas et al., arXiv:1007.5490, 2010).", "The measured Néel temperature is 90 K, by magnetic susceptibility, on a polycrystal (Tomuta et al., arXiv:cond-mat/0103609, 2001).", "The measured direction of the moments is in the basal plane, by neutron diffraction (quoted by Lewtas et al., arXiv:1007.5490, 2010).", "A real order can be non-collinear, or repeat over a longer distance than any of the few arrangements that are calculated.", "Measured: band gap 1.1 eV (single crystal, onset of optical conductivity).", "Measured on LuMnO3 (P63cm): smallest direct gap 1.5 eV (film, direct Tauc plot).", "Measured: volume 11.96 Å³/atom (293 K, diffraction).", "Measured: volume 12.04 Å³/atom (diffraction).", "Measured: volume 11.98 Å³/atom (diffraction)."], "notes_on_the_results": {"notes": ["Through its 7 O, each Lu shares edges with 6 Lu and 3 Mn, and corners with 3 Mn. Through its 5 O, Mn shares edges with 3 Lu, and corners with 3 Lu and 6 Mn (Mn–O–Mn 118°).", "Another structure of this formula, one from the Materials Project in space group Pnma, lies 34 meV per atom above the crystal.", "The relaxed crystal is itself among the listed phases, one from the Materials Project, and the Materials Project or the COD lists a sample in its space group.", "The magnetic order is undecided, since the lowest states are too close to rank with confidence.", "The gap depends on the order: in r²SCAN+U and on the same k-points, another state, with opposed spins and no net moment, has a gap that is 0.07 eV wider.", "Occupations of the d shells' natural orbitals, out of 1 for each spin, with U = 1.7 eV on Mn: Mn, majority 1.00 × 2, 0.99 × 2, 0.46 and minority 0.26, 0.11, 0.10, 0.09, 0.08.", "The electrons with a U may settle in several states, and this is the lowest that a search found in this cell.", "The band gap is direct, at Γ. Both edges of the gap belong to the majority spin."]}, "run_times": {"relaxation_and_ground_state": ["r²SCAN+U single point, 4 runs (30 atoms, spin-polarised): from 30 s to 35 s (both of those: 32 k-points) on 4 vCPUs (AMD EPYC), summing to 2.1 min.", "r²SCAN+U single point, 20 runs (spin-polarised): from 18 s (30 atoms, 100 k-points, light settings) to 2.5 min (30 atoms, 144 k-points) on 16 vCPUs, summing to 21 min.", "r²SCAN+U search for the lowest filling of the orbitals, 2 runs (30 atoms, spin-polarised, light settings): 47 s (12 k-points) and 1.7 min (18 k-points) on 4 vCPUs (AMD EPYC).", "r²SCAN+U relaxation, 4 runs (spin-polarised): from 58 s (30 atoms, 32 k-points, 5 steps) to 70 s (30 atoms, 144 k-points, 6 steps) on 16 vCPUs, summing to 4.1 min.", "r²SCAN+U single point with band energies, 2 runs (30 atoms, 144 k-points, spin-polarised): 1.9 min (bands at 5 k-points) and 2.0 min (bands at 51 k-points) on 16 vCPUs (Intel Xeon).", "Together these used 8.0 vCPU-hours."]}}